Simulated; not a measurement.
{"formula": "La3TiSb5", "space_group": "P6_3/mcm", "property": "surface energy and work function", "of": {"face": "(0 0 0 1)", "termination": "half a plane of TiSb2, with La3Sb3 at 1.57 Å beneath it as cut"}, "method": {"name": "r²SCAN+rVV10 on a slab", "program": "dft", "known_error": "In our r²SCAN tests, work functions were 0.2 eV too low on average and up to 0.7 (37 faces of 16 crystals), and five elements' mean surface energies within 21% of measurement; compounds' are untested."}, "notes": ["The surface stress is rough: in our test on one face of a metal, it went from 0.8 to 1.9 N/m with the mesh and the thickness.", "The cut leaves half of one plane on each side, and a face that ends in a whole plane can have very different values.", "The slab is bare and stoichiometric. A learned potential (PET-OMat) chose its cut and starting positions, from which r²SCAN+rVV10 relaxed it. A reconstruction may have been missed, and no other thickness was tried.", "The values leave out spin–orbit coupling."], "structure": {"cell": {"a": 9.566, "c": 6.278}, "sites": [["La", "6g", 0.3819, 0, 0.25], ["Ti", "2b", 0, 0, 0], ["Sb", "4d", "1/3", "2/3", 0], ["Sb", "6g", 0.7518, 0, 0.25]], "relaxed_in": "r²SCAN+rVV10", "starting_structure": "a calculated one from the Materials Project", "slab": {"atoms": 72, "thickness_A": 12.6, "surface_cell": {"a": 9.57, "b": 16.57, "gamma": 90.0}}}, "values": {"surface_energy_J_per_m2": 1.05, "work_function_eV": 3.74, "tensile_surface_stress_averaged_over_directions_N_per_m": 0.1, "outer_atoms_move_out_from_slab_middle_A": {"Ti": -0.47, "Sb": -0.2}}, "ground_state": {"method": "r²SCAN+rVV10", "program": "dft", "energy_above_hull_meV_per_atom": 0, "magnetic_order": "none"}, "notes_on_the_results": {"notes": ["The cut breaks 15.1 La–Sb (3.37 to 3.39 Å), 3.8 La–La (3.87 Å), 3.8 Ti–Sb (2.85 Å), 2.5 Sb–Sb (3.14 Å) and 1.3 Ti–Ti (3.14 Å) bonds per nm², for the two new faces together.", "Another cut of this face gives 1.07 J/m², as the mean of its two sides."]}, "run_times": {"this_property": ["The learned potential PET-OMat, first guess at the structure, which DFT may not use (18 atoms): 7 s on 4 vCPUs (AMD EPYC).", "The learned potential PET-OMat, screening and relaxations of candidate slabs, 4 runs: from 47 s (at most 112 atoms, 1 face) to 3.0 min (at most 112 atoms, 11 faces) on 16 vCPUs, summing to 7.2 min.", "r²SCAN+rVV10 relaxation in a fixed cell, 5 runs (cell with vacuum): from 53 s (36 atoms, 16 k-points, 7 steps) to 8.9 min (108 atoms, 12 k-points, 6 steps) on 16 vCPUs (AMD EPYC), summing to 21 min.", "r²SCAN+rVV10 single point, 10 runs: from 32 s (18 atoms, 396 k-points) to 6.9 min (108 atoms, 20 k-points, cell with vacuum) on 16 vCPUs (AMD EPYC), summing to 24 min.", "Together these used 14 vCPU-hours.", "These runs were for 5 cuts of its faces together."]}}